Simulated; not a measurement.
{"formula": "BaZrS3", "space_group": "Pnma", "property": "point defect", "of": {"defect": "Ba vacancy"}, "method": {"name": "r²SCAN+rVV10 supercell at one k-point, searched from several starting structures in PBEsol, corrected for its size, and set against HSE06's band edges", "program": "VASP 6.6.1, with our DFT code for the band edges and the permittivity, and pydefect 0.10.1 for the correction", "known_error": "This sort of defect wasn't checked systematically, but donors' levels deeper than 0.1 eV were 0.4 eV from measured ones on average, and anion vacancies' 0.6 eV; formation energies were 0.5 eV off for Schottky and Frenkel pairs, nearly all in halides, and a like calculation of neutral oxygen vacancies was 0.8 eV off."}, "notes": ["Charges from +4 to −2 were calculated, in a supercell of 60 atoms whose images lie 10.0 Å apart. There, at one mean-value k-point, away from Γ, VASP relaxed 46 defect structures with PBEsol, and then, with r²SCAN+rVV10, the best at each charge that the defect held. A relaxation stops, often at its first step in the second functional, once it is predicted to gain under 4 meV more in the first or 8 meV in the second, and that gain is counted. One that runs out of steps may have up to 50 meV left. The size correction (after Kumagai and Oba) uses a static permittivity of 59 to 66 by axis.", "Only the nearest neighbours are listed, so longer bonds may be left out.", "The remaining notes are on the crystal's structure and ground state.", "The gap in r²SCAN+rVV10 is typically 20 to 30% too narrow, by our tests."], "caution": "Some of these results are doubtful; see the notes after them.", "values": {"stable_charges": null, "transition_levels": null, "formation_energy_with_fermi_level_at_valence_band_top_eV": null, "formation_energy_with_fermi_level_in_mid_gap_eV": null}, "structure": {"cell": {"a": 7.098, "b": 9.993, "c": 7.011}, "sites": [["Ba", "4c", 0.0467, 0.25, 0.4902], ["Zr", "4a", 0, 0, 0], ["S", "4c", 0.4951, 0.25, 0.5633], ["S", "8d", 0.2105, 0.533, 0.7105]], "relaxed_in": "r²SCAN+rVV10", "starting_structure": "a calculated one from the Materials Project"}, "ground_state": {"method": "r²SCAN+rVV10", "program": "our DFT code", "energy_above_hull_meV_per_atom": 0, "magnetic_order": "none"}, "notes_on_the_results": {"notes": ["The band edges are HSE06's, by our DFT code, 1.8 eV apart. Aligned by the mean electrostatic potential, HSE06's valence-band top lies 0.35 eV below r²SCAN+rVV10's, and its conduction-band bottom 0.13 eV above r²SCAN+rVV10's, whose gap is 1.33 eV with the supercell's settings. Unless it is said below, a deep level stays put while those edges move, so its depth changes by that edge's shift.", "The defect's levels aren't settled, since at a charge of +4 the whole cell rearranged. Started from the same rearrangement, the perfect supercell gains nothing that matters in PBEsol, so the rearrangement is the defect's own, and reaches too far for this cell.", "The study goes on without counting those runs of the defect, so none of the numbers below is settled. That leaves no calculated state at a charge of +4, though one there may be stable. It may lie far lower, so any formation energy below may be far too high, and any charge beyond those that were calculated is a guess. As the Fermi level rises through the gap, the defect's charge goes from +2 to −2. (+2/−2) lies 0.80 eV above the valence-band top and 1.01 eV below the conduction-band bottom. It takes more than one electron at once (negative U), and there the charge +1 lies 1.00 eV higher by a hydrogen-like estimate, 0 lies 0.19 eV higher and −1 lies 0.39 eV higher with its hole self-trapped (and its self-interaction taken out).", "At a charge of −2, its 8 nearest S (at first 3.15 to 3.43 Å away) move about 0.05 Å outwards. At a charge of +2, one S atom nearby moves 2.7 Å, into the empty site, and then has 2 S at 2.09 Å.", "Formation energy, not settled: 2.42 eV with the Fermi level in mid-gap (1.03 eV at the valence-band top and 0.62 eV at the conduction-band bottom), under the conditions of growth that favour the defect most, with a chemical potential, counted from the element at 0 K, of −5.06 eV for Ba, in equilibrium with solid ZrS₃ from the Materials Project. Under the conditions that favour it least, it costs 2.15 eV more.", "At a charge of −1 the defect can capture an electron from the conduction-band bottom, which frees 1.40 eV. Its luminescence isn't settled, since its levels aren't, so these numbers are only for information. The atoms then move, by 3.7 amu^½ Å in mass-weighted distance, and give 0.34 eV to phonons, so the emission peaks at 1.06 eV. Of that relaxation, 0.13 eV is the correction for the cell's size, mostly for the ions' polarisation beyond it. The motion and its forces are only those within the cell. By the forces that set off that motion, the phonons' mean energy is 21 meV, and so the Huang–Rhys factor is 16. That makes the band 0.20 eV wide at half its height in the cold, and 0.32 eV at 300 K. The two states' parabolas cross 0.84 eV up, which is the classical barrier to capture without light. Any error in HSE06's gap passes into these energies. This capture is at the level (−1/−2), 0.41 eV above the valence-band top and 1.40 eV below the conduction-band bottom. That isn't among the levels above, since the state at a charge of −1 misses being stable by 0.39 eV where it comes nearest. In that state the hole traps itself. It is shared by two S, which close from 3.63 to 3.45 Å and hold 27% and 17% of its orbital.", "At a charge of +4, +3 and +2 at least one starting structure didn't settle, or rearranged the whole cell, and is left out. At a charge of 0 or above, the vacancy's holes can bond the anions around it in many ways. So further starting structures brought those anions together, or moved one towards the empty site. The most promising new structures, if any, were also relaxed in r²SCAN+rVV10, and count where it finds them clearly lower. A still lower one isn't ruled out.", "These further numbers aren't settled. A state at a charge of +4 isn't counted, since the whole cell rearranged. If it is counted, then by r²SCAN+rVV10's own states, at +4, +2, +1, 0, −1 and −2, without the trapped one, (+4/+2) lies 0.54 eV above the valence-band top."]}, "run_times": {"this_property": ["Our DFT code, r²SCAN single point, 2 runs (20 atoms): 14 s (24 k-points) and 29 s (90 k-points) on 4 vCPUs (Intel Xeon 6975P-C).", "Our DFT code, r²SCAN single point with band energies, 4 runs (20 atoms): from 12 s (32 k-points, bands at 4 k-points) to 36 s (24 k-points, bands at 57 k-points) on 4 vCPUs, summing to 1.8 min.", "Our DFT code, HSE06 single point with band energies (20 atoms, 32 k-points, bands at 4 k-points): 2.2 min on 32 vCPUs (AMD EPYC).", "Our DFT code, r²SCAN DFPT Γ-point phonons, permittivity and Born charges with their ground state (20 atoms, 72 k-points, further k-points of its own for the field's response): 2.7 min on 16 vCPUs (AMD EPYC).", "pydefect, finite-size charge corrections, 50 runs: 2 to 6 s each on 4 vCPUs (AMD EPYC), summing to 3.0 min.", "Its runs, timed or not, include those on the perfect crystal, and any on an element, but not those behind its hull of competing phases."]}}